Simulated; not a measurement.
{"formula": "NbNiSb", "space_group": "Pnma", "property": "electric field gradients and quadrupole couplings", "method": {"name": "r²SCAN", "program": "our DFT code", "known_error": "In our tests on 74 crystals, 83 quadrupole couplings of various elements lay typically 10% from the measured ones, and within 25% four times in five, though small ones can be far off."}, "notes": ["The gradients are for atoms at rest. Vzz is the tensor's principal value of largest size. A coupling is the size of eQVzz/h, for the isotope's tabulated quadrupole moment Q (Stone, IAEA, INDC(NDS)-0833, 2021).", "Spin–orbit coupling is left out, which can move the gradients at and beside Sb. In our tests it moved some heavy elements' by next to nothing, and Bi's in Bi₂Se₃ by over half.", "The gradient at Ni is less sure than the known error says. In our repeats of gradients over 0.3 × 10²¹ V/m² that passed our other checks, our DFT code's and VASP's sizes differed by over a quarter at 17 of 48 sites of Ni and 12 of 44 of Ir, against 4% of all others."], "caution": "Some of these results are doubtful; see the notes after them.", "values": {"sites": {"Nb": {"Vzz_1e21_V_per_m2": -1.67, "asymmetry": 0.35, "isotope": "93Nb", "quadrupole_coupling_size_MHz": 12.9, "highest_NQR_line_MHz": 2.13}, "Ni": {"Vzz_1e21_V_per_m2": 1.45, "asymmetry": 0.52, "isotope": "61Ni", "quadrupole_coupling_size_MHz": 5.7, "highest_NQR_line_MHz": 2.98}, "Sb": {"Vzz_1e21_V_per_m2": 6.76, "asymmetry": 0.01, "Vzz_axis": "at 22° to its shortest bond (to Ni)", "isotope": "121Sb", "quadrupole_coupling_size_MHz": 88.7, "highest_NQR_line_MHz": 26.6}}}, "structure": {"cell": {"a": 6.644, "b": 3.849, "c": 7.763}, "sites": [["Nb", "4c", 0.0032, 0.25, 0.1575], ["Ni", "4c", 0.1948, 0.25, 0.5984], ["Sb", "4c", 0.3145, 0.25, 0.8979]], "relaxed_in": "r²SCAN", "starting_structure": "a calculated one from the Alexandria database"}, "ground_state": {"method": "r²SCAN", "program": "our DFT code", "energy_above_hull_meV_per_atom": 90, "magnetic_order": "none"}, "notes_on_the_results": {"notes": ["Among the atoms of Sb, Vzz lies along 2 different directions.", "By Löwdin's projections, Sb's p orbital along the axis of Vzz holds 1.17 electrons, and the two across it 1.23 each on average. These counts move charge from anions to cations, so they compare only between sites with like neighbours, and to about 0.03 electron. In our tests an imbalance of under 0.2 electron followed the gradient poorly.", "At Nb and Ni, a coarser mesh of k-points may change the gradient by up to a quarter, or by 0.04 × 10²¹ V/m² where it is small."]}, "run_times": {"this_property": ["Our DFT code, r²SCAN single point with electric field gradients, 2 runs (12 atoms): 9 s (480 k-points) and 13 s (924 k-points) on 16 vCPUs (AMD EPYC).", "Our DFT code, r²SCAN single point (12 atoms, 480 k-points): 26 s on 16 vCPUs (Intel Xeon).", "Together these used 13 vCPU-minutes."]}}